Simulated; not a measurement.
{"formula": "BaVWO6", "space_group": "C2", "property": "infrared spectrum", "method": {"name": "r²SCAN+U (U = 1 eV on V and 3 eV on W), from the harmonic vibrations at Γ and the Born charges, with those charges from Berry phases, and with the electronic permittivity in HSE06", "program": "dft", "known_error": "In our tests of r²SCAN on 200 measured infrared and Raman lines of 41 crystals, half of the frequencies were within 1.6% and nine in ten within 7%, soft ones worst, but no intensity was compared with a measurement; none of those tests was on a magnet."}, "notes": ["In our tests HSE06's electronic permittivity was 5% below the measured one in MnO, and 7 to 25% below PBEsol+U's in four oxides.", "By symmetry, the optical modes are 11A + 13B, seen in both Raman and infrared spectra.", "Only a few kinds of bond are examined in naming a mode's motion, so it may also stretch others.", "The lines are at their harmonic, transverse frequencies, and a negative one is imaginary. Stability away from Γ wasn't calculated. Intensities are areas, averaged over directions and for a mole of the formula as it's written. A relative one has the largest as 100. Brackets give the direction of the field that is absorbed. Only the main shares of the kinetic energy are given.", "The values leave out spin–orbit coupling.", "The remaining notes are on the crystal's structure and ground state.", "r²SCAN+U can choose the wrong magnetic order, or give one to a crystal that really has none.", "A U can give moments to a compound with one d electron that really has none, as it does the metal SrVO₃, and VO₂, whose ions really pair."], "caution": "Some of these results are doubtful; see the notes after them.", "values": {"infrared_active_lines": 24, "strongest_line_cm-1": null, "as_calculated_for_the_unstable_structure": {"strongest_line_cm-1": 435, "its_intensity_km_per_mol": 1743, "total_intensity_km_per_mol": 10720, "highest_polar_longitudinal_frequency_cm-1": 806, "lines": [{"frequency_cm-1": -79, "symmetry": "B (⊥ b)", "relative_intensity": 12, "raman_active": true, "kinetic_energy": "V 50%, W 34%, O 16%"}, {"frequency_cm-1": 85, "symmetry": "B (⊥ b)", "relative_intensity": 6, "raman_active": true, "kinetic_energy": "Ba 70%, W 16%"}, {"frequency_cm-1": 87, "symmetry": "A (∥ b)", "relative_intensity": 3, "raman_active": true, "kinetic_energy": "Ba 70%, W 17%"}, {"frequency_cm-1": 99, "symmetry": "B (⊥ b)", "relative_intensity": 8, "raman_active": true, "kinetic_energy": "Ba 60%, O 26%"}, {"frequency_cm-1": 148, "symmetry": "A (∥ b)", "relative_intensity": 2, "raman_active": true, "kinetic_energy": "O 100%"}, {"frequency_cm-1": 197, "symmetry": "B (⊥ b)", "relative_intensity": 0, "raman_active": true, "kinetic_energy": "O 91%"}, {"frequency_cm-1": 226, "symmetry": "B (⊥ b)", "relative_intensity": 4, "raman_active": true, "kinetic_energy": "O 76%"}, {"frequency_cm-1": 229, "symmetry": "A (∥ b)", "relative_intensity": 9, "raman_active": true, "kinetic_energy": "O 96%"}, {"frequency_cm-1": 260, "symmetry": "A (∥ b)", "relative_intensity": 59, "raman_active": true, "kinetic_energy": "O 62%, W 32%"}, {"frequency_cm-1": 277, "symmetry": "B (⊥ b)", "relative_intensity": 64, "raman_active": true, "kinetic_energy": "O 79%, W 15%"}, {"frequency_cm-1": 328, "symmetry": "B (⊥ b)", "relative_intensity": 10, "raman_active": true, "kinetic_energy": "V 66%, W 19%"}, {"frequency_cm-1": 357, "symmetry": "A (∥ b)", "relative_intensity": 86, "raman_active": true, "kinetic_energy": "V 69%, O 30%", "motion": "stretches V–O"}, {"frequency_cm-1": 383, "symmetry": "A (∥ b)", "relative_intensity": 57, "raman_active": true, "kinetic_energy": "O 97%"}, {"frequency_cm-1": 435, "symmetry": "B (⊥ b)", "relative_intensity": 100, "raman_active": true, "kinetic_energy": "O 91%", "motion": "stretches V–O"}, {"frequency_cm-1": 444, "symmetry": "B (⊥ b)", "relative_intensity": 48, "raman_active": true, "kinetic_energy": "O 94%", "motion": "stretches V–O"}, {"frequency_cm-1": 462, "symmetry": "A (∥ b)", "relative_intensity": 41, "raman_active": true, "kinetic_energy": "O 94%", "motion": "stretches V–O"}, {"frequency_cm-1": 507, "symmetry": "B (⊥ b)", "relative_intensity": 8, "raman_active": true, "kinetic_energy": "O 95%", "motion": "stretches V–O"}, {"frequency_cm-1": 563, "symmetry": "A (∥ b)", "relative_intensity": 0, "raman_active": true, "kinetic_energy": "O 100%", "motion": "stretches W–O"}, {"frequency_cm-1": 565, "symmetry": "B (⊥ b)", "relative_intensity": 13, "raman_active": true, "kinetic_energy": "O 97%", "motion": "stretches W–O"}, {"frequency_cm-1": 617, "symmetry": "B (⊥ b)", "relative_intensity": 64, "raman_active": true, "kinetic_energy": "O 76%, V 16%", "motion": "stretches W–O"}, {"frequency_cm-1": 665, "symmetry": "B (⊥ b)", "relative_intensity": 13, "raman_active": true, "kinetic_energy": "O 94%", "motion": "stretches W–O"}, {"frequency_cm-1": 665, "symmetry": "A (∥ b)", "relative_intensity": 5, "raman_active": true, "kinetic_energy": "O 96%"}, {"frequency_cm-1": 682, "symmetry": "A (∥ b)", "relative_intensity": 2, "raman_active": true, "kinetic_energy": "O 97%"}, {"frequency_cm-1": 805, "symmetry": "A (∥ b)", "relative_intensity": 0, "raman_active": true, "kinetic_energy": "O 100%", "motion": "stretches W–O"}]}}, "structure": {"cell": {"a": 5.1, "b": 9.128, "c": 5.693, "beta": 91.74}, "sites": [["Ba", "2a", 0, 0, 0], ["V", "2b", 0, 0.3397, 0.5], ["W", "2b", 0, 0.6646, 0.5], ["O", "4c", 0.1089, 0.5034, 0.3118], ["O", "4c", 0.2036, 0.8009, 0.3105], ["O", "4c", 0.2041, 0.1997, 0.302]], "relaxed_in": "r²SCAN+U (U = 1 eV on V and 3 eV on W)", "starting_structure": "a calculated one from the Alexandria database"}, "ground_state": {"method": "r²SCAN+U", "program": "dft", "energy_above_hull_meV_per_atom": 48, "magnetic_order": "ferromagnetic", "kind_of_order_is_decided_in_this_method": false}, "notes_on_the_results": {"notes": ["The second strongest line, at 357 cm⁻¹, is 86% as strong as the strongest, so a small error could make them change places. No line or strength counts as a value, since the structure is unstable.", "The Born charges, as means over directions and each element's atoms, are 2.97 for Ba, 4.83 for V, 6.60 for W and −2.40 for O. A line's dipole needn't follow from the mean Born charges, since their principal values run from 2.56 to 3.72 for Ba, from 2.08 to 6.52 for V, from 3.99 to 8.25 for W and from −4.39 to −0.91 for O.", "An imaginary frequency means that in r²SCAN+U the crystal would distort along that vibration. Moving the atoms along the vibration at 79i cm⁻¹ would lower the space group to P1.", "The remaining notes are on the crystal's structure and ground state.", "The magnetic order is undecided, since the lowest states are too close to rank with confidence."]}, "run_times": {"this_property": ["r²SCAN+U finite-difference Γ-point phonons with their ground state (9 atoms, 180 k-points, spin-polarised): 3.9 min on 16 vCPUs (AMD EPYC).", "r²SCAN+U single point with Berry-phase polarisation, 28 runs (9 atoms, 448 k-points, spin-polarised): 21 to 47 s each on 16 vCPUs (AMD EPYC), summing to 16 min.", "HSE06 single point (9 atoms, 60 k-points, spin-polarised): 3.8 min on 16 vCPUs (AMD EPYC).", "HSE06 DFPT permittivity and Born charges with their ground state (9 atoms, 60 k-points, further k-points of its own for the field's response, spin-polarised): 2.6 min on 32 vCPUs (AMD EPYC).", "Together these used 7.6 vCPU-hours."]}}